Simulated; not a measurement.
{"formula": "NiCr5O9", "space_group": "P-3", "property": "band gap", "method": {"name": "HSE06, without phonons or spin–orbit coupling", "program": "dft", "known_error": "In our tests on 44 magnetic insulators of 3d metals, HSE06 missed the measured gap, mostly an edge of absorption, by 0.7 eV on average, and was usually too wide."}, "notes": ["HSE06's band edges were sought on its k-mesh, at points where the ground state's bands lie at or near their edges, and where its own levels pointed to a narrower gap. So a place that symmetry doesn't fix is usually taken from those bands, and is only rough.", "HSE06 can hold up moments and open a false gap in a compound that is really a metal, as many with one d electron or a mixed valence are.", "Coordinates of k are in the reciprocal axes of the conventional cell.", "The remaining notes are on the crystal's structure and ground state.", "A non-collinear magnetic order, of which none was calculated, may be lower.", "r²SCAN+U can choose the wrong magnetic order, or give one to a crystal that really has none."], "structure": {"cell": {"a": 4.961, "c": 13.616}, "sites": [["Ni", "2d", "1/3", "2/3", 0.0208], ["Cr", "2c", 0, 0, 0.1489], ["Cr", "2c", 0, 0, 0.3472], ["Cr", "2d", "1/3", "2/3", 0.3185], ["Cr", "2d", "1/3", "2/3", 0.5141], ["Cr", "2d", "1/3", "2/3", 0.822], ["O", "6g", 0.0007, 0.3039, 0.7502], ["O", "6g", 0.0305, 0.6835, 0.9123], ["O", "6g", 0.0274, 0.3612, 0.4164]], "relaxed_in": "r²SCAN+U (U = 2.4 eV on Ni and 1 eV on Cr)", "starting_structure": "a calculated one from the Open Quantum Materials Database"}, "values": {"band_gap_eV": 1.72, "gap_type": "indirect", "valence_top_at": "near k = (0.22, 0.13, 0.35)", "conduction_bottom_at": "A", "least_direct_gap_eV": 1.8, "least_direct_gap_at": "Γ", "sizes_of_the_largest_moments_within_atomic_spheres_μB": {"Cr": 2.45, "Ni": 1.68}}, "ground_state": {"method": "r²SCAN+U", "program": "dft", "energy_above_hull_meV_per_atom": 20, "band_gap_eV": 0.25, "magnetic_order": "antiferromagnetic"}, "run_times": {"this_property": ["HSE06 single point with band energies, 2 runs (30 atoms, 36 k-points, bands at 3 k-points, spin-polarised): 2.5 to 3.0 min each on 16 vCPUs (AMD EPYC)."]}}